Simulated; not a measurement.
{"formula": "Ba3MgSb2O9", "space_group": "P6_3/mmc", "property": "the electronic and static permittivities, Born charges and optical vibrations at Γ", "method": {"name": "the dielectric response, starting from the crystal as relaxed in RPBE", "program": "our DFT code", "run_in": "RPBE", "as_run": ["Our DFT code calculated the response to a field and the vibrations at Γ by perturbation theory in RPBE, for the relaxed crystal."], "by_quantity": ["birefringence: RPBE, of the electrons alone, at long wavelengths; in size", "refractive index: RPBE, of the electrons alone, at long wavelengths"], "in_general": "Perturbation theory gives the electronic permittivity and, except in most magnets, the Born charges. Where it can't take the ground state's functional, another stands in. Harmonic vibrations give the ions' part. Against measurements, r²SCAN's electronic permittivity was typically 5% off (HSE06's 2%), at worst 31% high or 66% low, and the top frequency 3%. Across 120 crystals, r²SCAN's static permittivity was typically 4% off below 20, and 21% above. Our DFT code gives the electrons' response and force constants. A repeat uses VASP. Our own scripts take slopes where runs give only forces or Berry phases, impose symmetry and sum rules, find the modes, and apply Gonze and Lee's formulas."}, "notes": ["Our DFT code calculated the response to a field and the vibrations at Γ by perturbation theory in RPBE, for the relaxed crystal."], "caution": "Some of these results are doubtful; see the notes after them.", "values": {"electronic_permittivity": 3.95, "static_permittivity": null, "refractive_index": 1.987, "birefringence": 0.046, "lowest_optical_vibration_at_Γ_in_cm⁻¹": -35, "highest_vibration_at_Γ_without_the_longitudinal_shift_in_cm⁻¹": 700, "highest_vibration_at_Γ_with_the_longitudinal_shift_in_cm⁻¹": 700}, "structure": {"cell": {"a": 5.985, "c": 14.81}, "sites": [["Ba", "2b", 0, 0, 0.25], ["Ba", "4f", "1/3", "2/3", 0.0871], ["Mg", "2a", 0, 0, 0], ["Sb", "4f", "1/3", "2/3", 0.6518], ["O", "6h", 0.5186, 0.0372, 0.25], ["O", "12k", 0.1699, 0.3398, 0.584]], "relaxed_in": "RPBE", "starting_structure": "a measured one from the Crystallography Open Database"}, "notes_on_the_results": {"notes": ["Electronic permittivity ε∞, with the ions held: 3.89 in the plane of a and b and 4.07 along c, with a mean of 3.95. Well below the gap and above the vibrations, the mean gives a refractive index of 1.987, and the birefringence is 0.046, with the higher index for a field along c.", "Born charges in e, as means over directions: Ba1 +2.73 (principal values +2.41, +2.89 and +2.89), Ba2 +2.85, Mg +2.68, Sb +3.87 (principal values +3.51, +3.51 and +4.58), O1 −2.03 (principal values −2.38, −2.04 and −1.65), O2 −2.13 (principal values −2.72, −1.85 and −1.82).", "The static permittivity is too unsure to count as a result. A vibration at Γ is imaginary, at 35i cm⁻¹, so in RPBE the crystal would distort, unless zero-point motion or heat holds it. The ions' response holds only at a minimum. Moving the atoms along the vibration at 35i cm⁻¹ would lower the space group to P6_3/m. As calculated, the static permittivity would be 24.4 in the plane of a and b and 32.9 along c, with a mean of 27.2.", "Optical vibrations at Γ, without the longitudinal shift, run from 35i to 700 cm⁻¹, and number 87. Other imaginary ones lie at 17i cm⁻¹. The lowest one's kinetic energy is 100% O, and the highest one's 94% O. With the field that a long polar wave brings, the polar vibrations reach 678 cm⁻¹ at most, so the highest frequency is still the 700 of one that isn't polar.", "By site, the lowest vibration's kinetic energy is 77% O2 and 23% O1."], "on_the_method": {"caveats": ["The static permittivity is too unsure to count as a result. A vibration at Γ is imaginary, at 35i cm⁻¹, so in RPBE the crystal would distort, unless zero-point motion or heat holds it.", "Other imaginary ones lie at 17i cm⁻¹."]}}, "run_times": {"this_calculation": ["Our DFT code, RPBE DFPT Γ-point phonons, permittivity and Born charges with their ground state (30 atoms, 50 k-points, 50-point k-mesh for the density and further k-points of its own for the field's response): 2.4 min on 16 vCPUs (Intel Xeon)."]}}